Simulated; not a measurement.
{"formula": "ZrSn2F8", "space_group": "C2/m", "property": "band gap", "method": {"name": "HSE06, without phonons or spin–orbit coupling, but for the values that name the coupling", "program": "dft", "known_error": "In our tests on ten ionic halides to which it gave 4 to 6 eV, HSE06 was 1.1 to 2.6 eV narrower than the measured band gap."}, "notes": ["The change that spin–orbit coupling makes to the gap is from HSE06 made self-consistent with it.", "Coordinates of k are in the reciprocal axes of the conventional cell."], "values": {"band_gap_eV": 4.88, "gap_type": "indirect", "valence_top_at": "Γ", "conduction_bottom_at": "zone-boundary point k = (0.5, 0.5, −0.5)", "least_direct_gap_eV": 5.24, "least_direct_gap_at": "zone-boundary point k = (0.5, 0.5, −0.5)", "band_gap_with_spin_orbit_eV": 4.85, "least_direct_gap_with_spin_orbit_eV": 5.21}, "structure": {"cell": {"a": 9.397, "b": 7.464, "c": 5.443, "beta": 105.57}, "sites": [["Zr", "2a", 0, 0, 0], ["Sn", "4i", 0.3627, 0, 0.6983], ["F", "4i", 0.1258, 0, 0.7521], ["F", "4i", 0.392, 0, 0.0919], ["F", "8j", 0.1265, 0.1933, 0.2102]], "relaxed_in": "r²SCAN+rVV10", "starting_structure": "a calculated one from the Alexandria database"}, "ground_state": {"method": "r²SCAN+rVV10", "program": "dft", "energy_above_hull_meV_per_atom": 48, "band_gap_eV": 4.13, "band_gap_with_spin_orbit_eV": 4.1, "magnetic_order": "none"}, "run_times": {"this_property": ["HSE06 single point with band energies, 2 runs (11 atoms): 9 s (3×3×3 k-mesh, bands at 1 k-point) and 18 s (36 k-points, bands at 6 k-points) on 16 vCPUs (AMD EPYC).", "HSE06+SOC single point with band energies (11 atoms, 3×3×3 k-mesh, bands at 1 k-point): 65 s on 16 vCPUs (AMD EPYC).", "Together these used 25 vCPU-minutes."]}}